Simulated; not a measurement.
{"formula": "Sc2IrPdGa4", "space_group": "Amm2", "property": "electric field gradients and quadrupole couplings", "method": {"name": "r²SCAN", "program": "our DFT code", "known_error": "These runs use's own PAW data, which differ from the ground state's."}, "notes": ["The gradients are for atoms at rest. Vzz is the tensor's principal value of largest size. A coupling is the size of eQVzz/h, for the isotope's tabulated quadrupole moment Q (Stone, IAEA, INDC(NDS)-0833, 2021). A site's number counts its element's sites in the structure's order.", "Spin–orbit coupling is left out, which can move the gradients at and beside Ir. In our tests it moved some heavy elements' by next to nothing, and Bi's in Bi₂Se₃ by over half."], "caution": "Some of these results are doubtful; see the notes after them.", "structure": {"cell": {"a": 6.507, "b": 4.216, "c": 9.749}, "sites": [["Sc", "2a", 0, 0, 0], ["Sc", "2b", 0.5, 0, 0.167], ["Ir", "2a", 0, 0, 0.2872], ["Pd", "2b", 0.5, 0, 0.8803], ["Ga", "4c", 0.1999, 0, 0.7129], ["Ga", "4c", 0.3004, 0, 0.4534]], "relaxed_in": "r²SCAN", "starting_structure": "a calculated one from the Open Quantum Materials Database"}, "values": {"sites": {"Sc1": {"Vzz_1e21_V_per_m2": -4.01, "asymmetry": 0.79, "isotope": "45Sc", "quadrupole_coupling_size_MHz": 21.4, "highest_NQR_line_MHz": 4.27}, "Sc2": {"Vzz_1e21_V_per_m2": 1.81, "asymmetry": 0.99, "isotope": "45Sc", "quadrupole_coupling_size_MHz": 9.62, "highest_NQR_line_MHz": 1.84}, "Ir": {"Vzz_1e21_V_per_m2": 11.9, "asymmetry": 0.13, "Vzz_axis": "along a", "isotope": "191Ir", "quadrupole_coupling_size_MHz": 235, "highest_NQR_line_MHz": 118}, "Pd": {"Vzz_1e21_V_per_m2": 5.82, "asymmetry": 0.08, "isotope": "105Pd", "quadrupole_coupling_size_MHz": 92.9, "highest_NQR_line_MHz": 27.8}, "Ga1": {"Vzz_1e21_V_per_m2": 5.77, "asymmetry": 0.47, "isotope": "69Ga", "quadrupole_coupling_size_MHz": 23.9, "highest_NQR_line_MHz": 12.4}, "Ga2": {"Vzz_1e21_V_per_m2": -3.44, "asymmetry": 0.89, "isotope": "69Ga", "quadrupole_coupling_size_MHz": 14.2, "highest_NQR_line_MHz": 8.0}}}, "ground_state": {"method": "r²SCAN", "program": "our DFT code", "energy_above_hull_meV_per_atom": 11, "magnetic_order": "none"}, "notes_on_the_results": {"notes": ["By Löwdin's projections in our DFT code, Ir's d orbitals hold 8.12 electrons, and dxy + dx²−y² − (dxz + dyz)/2 − dz² is +0.06, with z along the axis of Vzz. These counts move charge from anions to cations, so they compare only between sites with like neighbours, and to about 0.03 electron. A positive imbalance makes Vzz more positive, but uneven p orbitals, which aren't counted, often outweigh it.", "The gradient at Pd is what is left of large parts that cancel. In our repeats of gradients over 0.3 × 10²¹ V/m² that passed our other checks, our DFT code's and VASP's sizes differed by over a quarter at 3 of 36 sites of Pd.", "The gradient at Ir is less sure than the known error says.", "At Sc1, Sc2, Pd, Ga1 and Ga2, a coarser mesh of k-points may change the gradient by up to a quarter, or by 0.04 × 10²¹ V/m² where it is small.", "Where the asymmetry is near 1, Vzz's sign and axis say little."]}, "run_times": {"this_property": ["Our DFT code, r²SCAN single point with electric field gradients (8 atoms, 3,240 k-points): 5.6 min on 4 vCPUs (Intel Xeon).", "Our DFT code, r²SCAN single point with electric field gradients on a coarser k-mesh as a check (8 atoms, 1,350 k-points): 2.4 min on 4 vCPUs (Intel Xeon).", "Our DFT code, r²SCAN single point (8 atoms, 750 k-points): 68 s on 4 vCPUs (AMD EPYC).", "Together these used 37 vCPU-minutes."]}}